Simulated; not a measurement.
{"formula": "BaMgSi", "space_group": "P4/nmm", "property": "Seebeck coefficient against doping and temperature", "of": {"carriers": "holes"}, "method": {"name": "Boltzmann equation at a constant relaxation time, on r²SCAN's bands with spin–orbit coupling", "program": "The DFT code and BoltzTraP2 26.3.1", "known_error": "In our tests on six undoped semimetals at 300 K, it had the wrong sign in four, and missed the measured coefficients by 9 to 177 μV/K. In later tests with the DFT code on ScAs and WSi₂, whose bands overlap by over 1 eV, it had the right signs, and missed their small coefficients by up to 7 μV/K. Our only test on a doped crystal whose bands overlap by over 0.1 eV in r²SCAN was Cu₃SbSe₄, which is really a semiconductor, and there it missed measured coefficients by up to 340 μV/K."}, "notes": ["BoltzTraP2 interpolated the bands from 462 k-points that symmetry leaves distinct, and misses further points near the edges by about 1 meV.", "Each mass is that of one parabolic band with as many holes and the same conductivity or Seebeck coefficient. Those are of the holes alone, and count the undoped crystal's own among them.", "The values without an axis are for grains of all orientations side by side.", "While one sign of carrier conducts, the coefficient depends on how the relaxation time changes with energy, and not on its length. The second set of values has scattering in proportion to the density of states, which in doped crystals missed measurements by more, nearly always falling short, and sometimes had the wrong sign. Among undoped semimetals it had the measured sign in CoSi, NbP, NbAs, TaAs and ScAs, but on r²SCAN's bands not in Fe₂VAl.", "Doping only moves the Fermi level in the static crystal's bands, which is crude at 10²¹ per cm³. Phonon drag and polarons are left out, and whether the crystal can be so doped or so heated isn't calculated."], "caution": "Some of these results are doubtful; see the notes after them.", "structure": {"origin_choice": 2, "cell": {"a": 4.651, "c": 7.87}, "sites": [["Ba", "2c", 0.25, 0.25, 0.3381], ["Mg", "2a", 0.75, 0.25, 0], ["Si", "2c", 0.25, 0.25, 0.7976]], "relaxed_in": "r²SCAN", "starting_structure": "a measured one from the Crystallography Open Database"}, "values": {"net_doping_per_cm3": [1e+18, 1e+19, 1e+20, 1e+21], "seebeck_coefficient_microvolt_per_K": {"300 K": [11, 11, 13, 20], "600 K": [19, 19, 23, 34], "900 K": [22, 23, 29, 47]}, "seebeck_coefficient_with_scattering_by_density_of_states_microvolt_per_K": {"300 K": [1, 1, 5, -8], "600 K": [0, 1, 5, -8], "900 K": [-5, -4, -1, -10]}, "seebeck_coefficient_by_axis_microvolt_per_K": {"a": {"300 K": [15, 15, 17, 22], "600 K": [26, 26, 31, 36], "900 K": [31, 32, 38, 50]}, "c": {"300 K": [-12, -12, -14, -14], "600 K": [-24, -25, -26, -18], "900 K": [-39, -39, -39, -18]}}, "conductivity_over_relaxation_time_1e18_per_ohm_m_s": {"300 K": [28, 28, 30, 54], "600 K": [29, 29, 31, 53], "900 K": [31, 31, 32, 51]}, "conductivity_over_relaxation_time_by_axis_1e18_per_ohm_m_s": {"a": {"300 K": [36, 36, 39, 77], "600 K": [38, 38, 40, 76], "900 K": [41, 41, 43, 73]}, "c": {"300 K": [12, 12, 12, 6.7], "600 K": [12, 12, 12, 7.1], "900 K": [12, 12, 12, 8.0]}}, "undoped_seebeck_coefficient_microvolt_per_K": {"300 K": 11, "600 K": 19, "900 K": 22}, "undoped_seebeck_coefficient_with_scattering_by_density_of_states_microvolt_per_K": {"300 K": 1, "600 K": 0, "900 K": -5}, "undoped_seebeck_coefficient_by_axis_microvolt_per_K": {"a": {"300 K": 15, "600 K": 25, "900 K": 31}, "c": {"300 K": -12, "600 K": -24, "900 K": -39}}, "undoped_conductivity_over_relaxation_time_1e18_per_ohm_m_s": {"300 K": 28, "600 K": 29, "900 K": 31}, "undoped_conductivity_over_relaxation_time_by_axis_1e18_per_ohm_m_s": {"a": {"300 K": 36, "600 K": 38, "900 K": 41}, "c": {"300 K": 12, "600 K": 12, "900 K": 12}}, "undoped_carriers_of_each_sign_per_cm3": {"300 K": 1.9e+20, "600 K": 2.1e+20, "900 K": 2.4e+20}, "fermi_level_below_the_valence_band_top_eV": {"300 K": [0.19, 0.19, 0.22, 0.47], "600 K": [0.18, 0.19, 0.22, 0.46], "900 K": [0.18, 0.18, 0.21, 0.44]}, "conductivity_mass_in_electron_masses": {"300 K": [0.37, 0.37, 0.38, 0.52], "600 K": [0.39, 0.39, 0.4, 0.54], "900 K": [0.42, 0.42, 0.43, 0.59]}, "seebeck_mass_in_electron_masses": {"300 K": [0.58, 0.59, 0.61, 0.69], "600 K": [0.62, 0.62, 0.63, 0.66], "900 K": [0.64, 0.64, 0.65, 0.7]}, "highest_power_factor_over_relaxation_time_1e10_W_per_m_K2_s": {"300 K": 2.2, "600 K": 6.1, "900 K": 11}, "doping_at_that_power_factor_per_cm3": {"300 K": 1e+21, "600 K": 1e+21, "900 K": 1e+21}, "seebeck_coefficient_at_that_power_factor_microvolt_per_K": {"300 K": 20, "600 K": 34, "900 K": 47}, "overlap_of_these_bands_eV": 0.4}, "ground_state": {"method": "r²SCAN", "program": "dft", "energy_above_hull_meV_per_atom": 0, "magnetic_order": "none"}, "notes_on_the_results": {"notes": ["The undoped crystal's own electrons and holes change the coefficient by 10 μV/K or more up to 10²⁰ per cm³ at 300 K, up to 10²⁰ at 600 K and up to 10²¹ at 900 K, and the second set's often at heavier doping and lower temperature too. Those values hang on the overlap, and on giving electrons and holes the same relaxation time. r²SCAN can close a real gap. HSE06 gives these bands no gap.", "The bands have an overlap of 0.40 eV, against an overlap of 0.45 eV without spin–orbit coupling. A narrow gap or an overlap can change much with the method, and these results with it.", "Within 0.3 eV of their top, the valence bands have maxima at Z (one valley). Valleys with a barrier of under 15 meV between them count as one.", "If the real crystal has a gap, even HSE06 may leave it too narrow or closed, since the structure was relaxed without one, which can move the bonds that set it.", "The undoped values hang on the overlap, and the coefficient above all on the assumption that electrons and holes have the same relaxation time. At 900 K the two sets disagree even in its sign, so the bands alone don't settle it.", "The highest power factor is sought among the dopings of 10¹⁷ to 10²¹ per cm³ that give the coefficient the carriers' own sign, and leave the Fermi level within 0.5 eV of the overlap. At 300 and 900 K it is still rising at one of those limits. At 300, 600 and 900 K its coefficient is under 100 μV/K in size, so the carriers' own conduction of heat would leave a poor thermoelectric.", "The remaining notes are on the crystal's structure and ground state.", "Learned potentials relaxed some other structures of this formula and put them higher, and DFT didn't calculate them, so one may still be lower."]}, "run_times": {"this_property": ["r²SCAN+SOC single point with band energies, 4 runs (6 atoms, 294 k-points): from 9 s (bands at 32 k-points) to 26 s (bands at 256 k-points) on 16 vCPUs (AMD EPYC), summing to 58 s.", "BoltzTraP2, band interpolation and Boltzmann transport (6 atoms, 8 bands, 462 irreducible k-points): 12 s on 4 vCPUs (AMD EPYC).", "BoltzTraP2, band interpolation and search for valleys (6 atoms, 8 bands, 462 irreducible k-points): 11 s on 4 vCPUs (AMD EPYC).", "Together these used 17 vCPU-minutes."]}}